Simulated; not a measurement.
{"series": "Loss of NiPr2 from Ga(NiPr2)Z2 as a radical, in the gas", "what_changes": "the ligand Z, which stays", "about": "These values are gathered from the members' own records, and the series may have further members that aren't given here. A pair of members is compared in the methods that have both. The methods disagree on it if two put it in opposite orders, each by more than any stated margin, and it's otherwise too close to tell if one is within that margin. Signs are counted likewise. A percentage is null where the mean size is within the margin. Agreement between methods doesn't show that they're right.", "quantities": [{"quantity": "the reaction's enthalpy at 298 K, in kJ/mol", "methods_and_checks": ["Single points, in Gaussian bases, on PBE0-D3(BJ) structures, with shared vibrational and spin–orbit terms. CCSD(T) is in a triple-zeta basis, with MP2's correction to quadruple zeta. A member may never have been made. The check that follows covers only the members that are marked as within it. On 36 measured main-group bond enthalpies (nearly all to H, halogens or alkyls, and none of them to Ga or In), ωB97M-V is off by a mean of 10 kJ/mol (3.1%), and passes the marks that were set beforehand."], "members": [{"member": "GaH2(NiPr2) (Z = H)", "ωB97M-V": 328.9, "PBE0-D3(BJ)": 316.9, "r²SCAN-D4": 308.0, "ωB97M(2)": 341.0, "CCSD(T)": 343.6}, {"member": "GaMe2(NiPr2) (Z = Me)", "ωB97M-V": 326.3, "PBE0-D3(BJ)": 311.4, "r²SCAN-D4": 300.5, "ωB97M(2)": 336.2, "CCSD(T)": 339.6}, {"member": "GaCl2(NiPr2) (Z = Cl)", "ωB97M-V": 305.4, "PBE0-D3(BJ)": 292.1, "r²SCAN-D4": 279.4, "ωB97M(2)": 317.8, "CCSD(T)": 321.4}, {"member": "Ga(NiPr2)3 (Z = NiPr2, diisopropylamido)", "ωB97M-V": 293.6, "PBE0-D3(BJ)": 271.8, "r²SCAN-D4": 250.3, "ωB97M(2)": 295.0}], "agreement": {"margin": 4.0, "all methods": {"on_each_member's_sign": {"agree": 4, "disagree": 0}, "on_each_pair's_order": {"agree": 5, "disagree": 0, "too_close_to_tell": 1}}, "PBE0-D3(BJ) against ωB97M-V": {"on_each_member's_sign": {"agree": 4, "disagree": 0}, "on_each_pair's_order": {"agree": 5, "disagree": 0, "too_close_to_tell": 1}, "mean_difference": -15.5, "mean_absolute_difference_as_percent_of_the_mean_size": 4.9, "mean_absolute_difference_in_changes_between_members_as_percent_of_their_mean_size": 24.4}, "r²SCAN-D4 against ωB97M-V": {"on_each_member's_sign": {"agree": 4, "disagree": 0}, "on_each_pair's_order": {"agree": 5, "disagree": 0, "too_close_to_tell": 1}, "mean_difference": -29.0, "mean_absolute_difference_as_percent_of_the_mean_size": 9.2, "mean_absolute_difference_in_changes_between_members_as_percent_of_their_mean_size": 53.2}, "ωB97M(2) against ωB97M-V": {"on_each_member's_sign": {"agree": 4, "disagree": 0}, "on_each_pair's_order": {"agree": 5, "disagree": 0, "too_close_to_tell": 1}, "mean_difference": 8.95, "mean_absolute_difference_as_percent_of_the_mean_size": 2.9, "mean_absolute_difference_in_changes_between_members_as_percent_of_their_mean_size": 27.8}, "CCSD(T) against ωB97M-V": {"on_each_member's_sign": {"agree": 3, "disagree": 0}, "on_each_pair's_order": {"agree": 2, "disagree": 0, "too_close_to_tell": 1}, "mean_difference": 14.7, "mean_absolute_difference_as_percent_of_the_mean_size": 4.6, "mean_absolute_difference_in_changes_between_members_as_percent_of_their_mean_size": 11.5}}}, {"quantity": "the length of the bond that breaks, in Å", "methods_and_checks": ["Relaxed in PBE0-D3(BJ), in the DFT code. On 33 measured gas-phase bond lengths, PBE0-D3(BJ) is off by a mean of 0.009 Å (0.5%), and passes the marks that were set beforehand."], "members": [{"member": "GaH2(NiPr2) (Z = H)", "PBE0-D3(BJ)": 1.814}, {"member": "GaMe2(NiPr2) (Z = Me)", "PBE0-D3(BJ)": 1.829}, {"member": "GaCl2(NiPr2) (Z = Cl)", "PBE0-D3(BJ)": 1.79}, {"member": "Ga(NiPr2)3 (Z = NiPr2, diisopropylamido)", "PBE0-D3(BJ)": 1.848}]}]}